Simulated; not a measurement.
{"formula": "Y4NiGa3", "space_group": "Pmm2", "property": "plasma frequency and Fermi velocity", "method": {"name": "r²SCAN", "program": "The DFT code and BoltzTraP2 26.3.1", "known_error": "In our tests on 28 metals, its plasma frequencies missed the measured ones by 13% in the median and were mostly too high, most of all in the magnets Fe and FeSn, at 1.7 and 2.6 times the measured."}, "notes": ["BoltzTraP2 interpolated the bands from 504 irreducible k-points. The sums over the Fermi surface are at 300 K, without spin–orbit coupling. The plasma frequency is Drude's, unscreened. All electrons are taken to have one mean free path λ, which isn't calculated. Correlations that make electrons heavier are left out.", "These are the figures of the magnetic order that is given, and can change much with that order."], "caution": "The crystal's structure or ground state is in some doubt; see the notes after the results.", "values": {"plasma_frequency_eV": 2.7, "rms_fermi_velocity_1e5_m_per_s": 3.12, "resistivity_times_mean_free_path_1e-16_ohm_m2": 22.0, "lowest_plasma_frequency_eV": 1.48, "highest_plasma_frequency_eV": 3.37, "resistivity_times_mean_free_path_along_best_axis_1e-16_ohm_m2": 14.5, "resistivity_times_mean_free_path_along_worst_axis_1e-16_ohm_m2": 65.3, "spin_polarisation_of_current_percent": -6}, "structure": {"cell": {"a": 4.149, "b": 4.168, "c": 10.628}, "sites": [["Y", "1a", 0, 0, 0], ["Y", "1b", 0, 0.5, 0.2982], ["Y", "1c", 0.5, 0, 0.5245], ["Y", "1d", 0.5, 0.5, 0.7929], ["Ni", "1a", 0, 0, 0.7178], ["Ga", "1b", 0, 0.5, 0.588], ["Ga", "1c", 0.5, 0, 0.2283], ["Ga", "1d", 0.5, 0.5, 0.0796]], "relaxed_in": "r²SCAN", "starting_structure": "a calculated one from the Alexandria database"}, "ground_state": {"method": "r²SCAN", "program": "dft", "energy_above_hull_meV_per_atom": 47, "magnetic_order": "ferromagnetic"}, "notes_on_the_results": {"notes": ["The plasma frequency is 3.37 eV along a, 2.89 along b and 1.48 along c, with a root mean square of 2.70.", "The resistivity times λ is 14.5 × 10⁻¹⁶ Ω m² along a, 19.2 along b and 65.3 along c, with a harmonic mean of 22.0.", "The mean plasma frequency is 1.85 eV for the majority spin and 1.97 eV for the minority spin, which add in squares. In these sums the two spins have 0.33 and 0.33 states per eV and atom, with root-mean-square velocities of 3.00 and 3.23 × 10⁵ m/s. With one relaxation time, the current's spin polarisation is 6%, in favour of the minority spin.", "The remaining notes are on the crystal's structure and ground state.", "DFT often gives a metal weak moments that the real one lacks, so this one's may not be real."]}, "run_times": {"this_property": ["r²SCAN single point with band energies, 5 runs (8 atoms, 486 k-points, spin-polarised): from 46 s (bands at 82 k-points) to 85 s (bands at 210 k-points) on 16 vCPUs (AMD EPYC), summing to 5.9 min.", "BoltzTraP2, band interpolation and Boltzmann transport, 3 runs (8 atoms, 20 bands): from 4 s (82 irreducible k-points) to 5 s (504 irreducible k-points) on 4 vCPUs (AMD EPYC), summing to 13 s.", "Together these used 96 vCPU-minutes."]}}